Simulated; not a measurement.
{"formula": "CrAu3", "space_group": "Pmmn", "property": "orbital make-up of the electronic states", "method": {"name": "r²SCAN, with Löwdin's projections of the states", "program": "our DFT code", "known_error": "In our tests on 61 crystals, our DFT code and VASP agreed within 0.05 eV on a centre and 1 point on a share nine times in ten, but another choice of orbitals often changes a share by 10 to 60% of itself, and typically moves a centre by 0.1 eV, or by 0.3 for an early metal's d and 0.7 for a metal's p."}, "notes": ["Our DFT code projects the states on free atoms' orbitals, made orthogonal by Löwdin's method, and our own script averages over energy, so counts and shares are approximate.", "A shell's centre is the mean energy of the middle 80% of its filled states, over all its element's atoms, and its marks are the means around their 10% and 90% points. Its count includes its share of the bonds, so a formally empty shell has one too.", "Energies are from the Fermi level, and states are counted down to −12 eV, or −17 for Cr 3d. A shell may have gaps between its marks, so its centre is a mean and needn't be a level. Weight in a distant band can pull a mark far out, and the centre too.", "Densities of states are of both spins, and are converged to about 5%, except beside narrow peaks and in dips. Those at the Fermi level are averaged over about 0.1 eV, so beside a steep edge they take in its tail.", "These states are calculated without spin–orbit coupling, which would split Au 5d.", "The remaining notes are on the crystal's structure and ground state.", "r²SCAN puts the magnetic metals Cr, Fe and Co too low in energy beside many of their compounds, so one that has been made can seem unstable, most of all where that element is among its competing phases.", "r²SCAN can give a metal moments that are too large, or that the real one lacks, and can choose the wrong order."], "caution": "Some of these results are doubtful; see the notes after them.", "structure": {"origin_choice": 2, "cell": {"a": 4.799, "b": 5.731, "c": 4.95}, "sites": [["Cr", "2a", 0.25, 0.25, 0.1674], ["Au", "2b", 0.25, 0.75, 0.1609], ["Au", "4e", 0.25, 0.4995, 0.6687]], "relaxed_in": "r²SCAN", "starting_structure": "a calculated one from the Alexandria database"}, "values": {"filled_shells": {"Cr 3d": {"electrons_per_atom": 5.0, "centre_eV": -1.57, "lower_mark_eV": -4.8, "upper_mark_eV": -0.5}, "Au 5d": {"electrons_per_atom": 9.7, "centre_eV": -4.59, "lower_mark_eV": -6.4, "upper_mark_eV": -2.6}}, "states_at_the_fermi_level_per_eV_per_atom": 0.27, "mean_states_per_eV_per_atom_in_ranges_from_the_fermi_level": {"−1.5 to 0 eV": 0.82, "−0.3 to 0 eV": 0.36, "0 to 0.3 eV": 0.24, "0 to 1.5 eV": 0.36}, "shares_at_the_fermi_level_percent": {"Cr 3d": 32, "Au 5d": 16, "the rest": 52}, "states_at_the_fermi_level_per_eV_per_atom_of_its_element": {"Cr 3d": 0.35, "Au 5d": 0.057}}, "ground_state": {"method": "r²SCAN", "program": "our DFT code", "energy_above_hull_meV_per_atom": 6, "magnetic_order": "antiferromagnetic"}, "notes_on_the_results": {"notes": ["Within 1.5 eV of the Fermi level the density of states, per eV and atom and averaged over about 0.1 eV, is highest (1.19) at −1.05 eV. It stays above half of that from −1.53 to −0.38 eV, which reaches beyond those 1.5 eV. Within 1.5 eV of the Fermi level it is lowest (0.23) at +0.15 eV.", "The rest of the states lies in shells that aren't named, such as most elements' outer s, or in no orbital, as between the atoms. At the Fermi level it is so large that the named shells are a poor description. Most metals' empty p shells aren't projected on, so their neighbours' counts and shares take in part of that weight.", "The remaining notes are on the crystal's structure and ground state.", "In its magnetic order, a distortion shifts atoms by up to 0.01 Å, which is averaged out in the structure that is given."]}, "run_times": {"this_property": ["Our DFT code, r²SCAN single point with density of states (16 atoms, 150 k-points, 1,200-point k-mesh for the density of states, spin-polarised): 7.5 min on 16 vCPUs (Intel Xeon)."]}}